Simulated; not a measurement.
{"formula": "MnCoGa2", "space_group": "I4/mmm", "property": "relaxed structure and formation energy", "method": {"name": "r²SCAN", "program": "dft", "known_error": "On magnetic metals in our tests, it missed measured formation enthalpies by 0.08 eV per atom and volumes by 2% on average. Its competing phases and elements may have used any of our builds. Put on one zero, their energies agreed within 0.13 meV per atom in nine of ten, but about one magnetic run in fifty ended in another state."}, "notes": ["The hull is built from a list of measured and predicted phases of these elements, in the same method. Most of those were relaxed by a learned potential and then loosely by DFT, which in a few left the potential's cell as it was.", "In our tests the cohesive energies of 22 transition metals missed by 0.4 eV per atom on average, and a compound carries its elements' errors in proportion.", "The states at the Fermi level are averaged over about 0.1 eV.", "The formation energy is relative to antiferromagnetic δ-Mn (lower in r²SCAN than its usual form), ferromagnetic fcc Co (lower in r²SCAN than its usual form) and α-Ga.", "r²SCAN puts the magnetic metals Cr, Fe and Co too low in energy beside many of their compounds, so one that has been made can seem unstable, most of all where that element is among its competing phases. In our tests, the formation energies of CoSb, Co₂P, Zr₂Co, HfCo₂, FeGe, FeSi and Cr₃Si lay about 0.1 to 0.2 eV per atom above measured ones, but those of Pt's alloys with Cr or Fe (CrPt₃, FePt, FePt₃ and Fe₃Pt) lay about as far below.", "r²SCAN can give a metal moments that are too large, or that the real one lacks, and can choose the wrong order."], "values": {"formation_energy_eV_per_atom": -0.183, "energy_above_hull_meV_per_atom": 50, "cohesive_energy_eV_per_atom": 3.59, "band_gap_eV": 0.0, "states_at_fermi_level_per_eV_per_atom": 0.28, "unenhanced_sommerfeld_coefficient_mJ_per_K2_per_mol_of_atoms": 0.66, "density_g_per_cm3": 8.04, "volume_Å3_per_atom": 13.08, "magnetic_order": "antiferromagnetic", "kind_of_order_is_decided_in_this_method": true, "net_moment_μB_per_formula_unit": 0.0, "dimensions_of_bonding": 3, "is_polar": false, "nearest_neighbours_Å": {"Co–Ga": 2.62, "Mn–Ga": 2.62}, "neighbours": {"Mn": "8 Ga at 2.62 Å and 4 Co at 2.69 Å [cuboctahedron]", "Co": "8 Ga at 2.62 Å and 4 Mn at 2.69 Å [cuboctahedron]", "Ga": "4 Mn at 2.62 Å, 4 Co at 2.62 Å and 4 Ga at 2.69 Å [cuboctahedron]"}, "shortest_distances_of_other_pairs_Å": {"Mn–Mn": 3.8, "Co–Co": 3.8}, "lowest_mixture_of_other_formulas": [{"formula": "CoGa2", "space_group": "P4/mmm", "share_of_atoms": 0.5, "formation_energy_eV_per_atom": -0.204, "structure_is_by_analogy": true}, {"formula": "Mn2CoGa", "space_group": "Cmcm", "share_of_atoms": 0.333, "formation_energy_eV_per_atom": -0.277, "structure_is_from": "our own calculations"}, {"formula": "MnGa", "space_group": "P4/mmm", "share_of_atoms": 0.167, "formation_energy_eV_per_atom": -0.236, "structure_is_from": "the Materials Project"}], "energy_above_that_mixture_meV_per_atom": 50}, "measured": ["Measured on CoMnGa2 (Fm-3m): saturation moment per atom 0.335 μB (5 K, magnetometry).", "Measured on MnGa2Co (Fm-3m): volume 12.47 Å³/atom (diffraction)."], "structure": {"cell": {"a": 3.804, "c": 7.232}, "sites": [["Mn", "2a", 0, 0, 0], ["Co", "2b", 0, 0, 0.5], ["Ga", "4d", 0, 0.5, 0.25]], "relaxed_in": "r²SCAN", "before_relaxation": {"source": "a calculated one from the Open Quantum Materials Database", "space_group": "Fm-3m", "cell": {"a": 5.912}, "sites": [["Mn", "4a", 0, 0, 0], ["Co", "4b", 0.5, 0.5, 0.5], ["Ga", "8c", 0.25, 0.25, 0.25]]}}, "notes_on_the_results": {"notes": ["A learned potential took the first steps in at least one of the crystal's relaxations, and DFT finished the one that gave this structure. The crystal may be unstable against a distortion of lower symmetry.", "The starting structure has space group Fm-3m with 4 atoms in the primitive cell.", "Another structure of this formula, one from Alexandria in space group P4/mmm, lies 2 meV per atom below the crystal, which counts as a tie, and its volume is about 2% smaller.", "Another structure of this formula, one from the Materials Project in space group Fm-3m, lies 55 meV per atom above the crystal.", "Against the structure on which the magnetic orders were first compared, the change to the lowest one's structure strains the crystal by up to 20.1%.", "Its electrons could fill whole bands, but these overlap the next by at least 1.33 eV.", "The search for the ground state also went on from the structure and moments of another calculation of this crystal, which had ended lower than its usual starts, and whose times aren't counted here. That calculation began from its own structure, in space group I4/mmm, which may have been a measured one."]}, "run_times": {"relaxation_and_ground_state": ["The learned potential PET-OMat, first guess at the structure, which DFT may not use (4 atoms): 12 s on 4 vCPUs (AMD EPYC).", "r²SCAN single point, 7 runs (spin-polarised): from 5 s (4 atoms, 6×6×6 k-mesh) to 36 s (8 atoms, 512 k-points, light settings) on 4 vCPUs (Intel Xeon), summing to 2.0 min.", "r²SCAN single point, 8 runs (16 atoms, spin-polarised): from 6 s (256 k-points, light settings) to 16 s (486 k-points) on 16 vCPUs, summing to 85 s.", "r²SCAN relaxation (4 atoms, 9×9×9 k-mesh, spin-polarised, 5 steps): 9 s on 4 vCPUs (Intel Xeon).", "r²SCAN relaxation, 6 runs (spin-polarised): from 10 s (4 atoms, 16×16×16 k-mesh, 5 steps) to 38 s (16 atoms, 196 k-points, 11 steps) on 16 vCPUs, summing to 2.1 min.", "r²SCAN single point, 3 runs (8 atoms, 810 k-points, spin-polarised): 15 to 31 s each on 4 vCPUs (Intel Xeon), summing to 62 s.", "r²SCAN relaxation, 2 runs (8 atoms, 384 k-points, spin-polarised): 19 s (2 steps) and 28 s (6 steps) on 4 vCPUs (Intel Xeon).", "r²SCAN single point with band energies (8 atoms, 810 k-points, bands at 205 k-points, spin-polarised): 46 s on 4 vCPUs (Intel Xeon).", "Together these used 76 vCPU-minutes."]}}